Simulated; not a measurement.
{"formula": "HgCl", "space_group": "I4/mmm", "property": "the optical frequencies, with the atoms that move in each", "method": {"name": "lattice dynamics at Γ, starting from the crystal as relaxed in LDA", "program": "our DFT code", "run_in": "LDA", "as_run": ["Our DFT code calculated the vibrations at Γ by perturbation theory in LDA, for the relaxed crystal."], "in_general": "The harmonic frequencies at the zone centre of the primitive cell are calculated in the ground state's own method and magnetic order, for a metal or an insulator. They leave out the longitudinal shift, anharmonicity and the rest of the zone, so they can't show that a crystal is stable. Against 15 or more crystals' measurements, r²SCAN's and HSE06's highest frequency was typically 2 or 3% off, more if soft. Our DFT code gives the force constants, or VASP the forces on displaced atoms, from which our own scripts take them. The scripts impose the crystal's symmetry and the acoustic sum rule, and find the modes."}, "notes": ["Our DFT code calculated the vibrations at Γ by perturbation theory in LDA, for the relaxed crystal."], "values": {"lowest_optical_vibration_at_Γ_in_cm⁻¹": 39, "highest_vibration_at_Γ_without_the_longitudinal_shift_in_cm⁻¹": 269}, "structure": {"cell": {"a": 4.287, "c": 10.853}, "sites": [["Hg", "4e", 0, 0, 0.1169], ["Cl", "4e", 0, 0, 0.3403]], "relaxed_in": "LDA", "starting_structure": "a measured one from the Crystallography Open Database"}, "notes_on_the_results": {"notes": ["Optical vibrations at Γ in cm⁻¹, each with the element that has the largest share of its kinetic energy: 39 (×2, 100% Hg), 75 (×2, 85% Cl), 146 (×2, 100% Cl), 162 (70% Hg), 231 (85% Cl), 269 (70% Cl). In a polar crystal these are the transverse frequencies.", "Each element's frequency in cm⁻¹, if one of its atoms moved in every primitive cell, all in step, with the other atoms held, as a root mean square over sites and directions: Hg 94 and Cl 161. The root mean square of all the frequencies at Γ, with the three acoustic ones as zero, is 132 cm⁻¹."]}, "run_times": {"this_calculation": ["Our DFT code, LDA DFPT Γ-point phonons with their ground state (4 atoms, 128 k-points): 14 s on 4 vCPUs (Intel Xeon)."]}}